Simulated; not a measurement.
{"formula": "PbHgS2", "space_group": "R-3m", "property": "band gap", "method": {"name": "HSE06, without phonons or spin–orbit coupling, but for the values that name the coupling", "program": "dft", "known_error": "In our tests on 150 semiconductors to which it gave 1 to 4 eV, HSE06 missed the measured gap by 0.3 eV on average, and was up to about 1 eV too narrow in ionic ones."}, "notes": ["HSE06's band edges were sought on its k-mesh, at points where the ground state's bands lie at or near their edges, and where its own levels pointed to a narrower gap. So a place that symmetry doesn't fix is usually taken from those bands, and is only rough.", "The change that spin–orbit coupling makes to the gap is from HSE06 made self-consistent with it.", "In our tests on 16 gaps under 4 eV, HSE06 with the coupling was 0.2 eV narrower than measured on average, and it can be 1 eV narrower in an ionic crystal.", "Coordinates of k are in the reciprocal axes of the conventional cell."], "values": {"band_gap_eV": 2.11, "gap_type": "indirect", "valence_top_at": "near k = (0.24, 0.29, 1.35)", "conduction_bottom_at": "near k = (0.33, 0, 0.48)", "least_direct_gap_eV": 2.72, "least_direct_gap_at": "near k = (0.24, 0.26, 1.48)", "band_gap_with_spin_orbit_eV": 1.99, "least_direct_gap_with_spin_orbit_eV": 2.61}, "structure": {"cell": {"a": 4.42, "c": 22.688}, "sites": [["Pb", "3a", 0, 0, 0], ["Hg", "3b", 0, 0, 0.5], ["S", "6c", 0, 0, 0.3986]], "relaxed_in": "r²SCAN+rVV10", "starting_structure": "a calculated one from the Alexandria database"}, "ground_state": {"method": "r²SCAN+rVV10", "program": "dft", "energy_above_hull_meV_per_atom": 135, "band_gap_eV": 1.62, "band_gap_with_spin_orbit_eV": 1.51, "magnetic_order": "none"}, "run_times": {"this_property": ["HSE06 single point with band energies, 2 runs (4 atoms, bands at 5 k-points): 11 s (75 k-points) and 13 s (32 k-points) on 16 vCPUs (Intel Xeon).", "HSE06+SOC single point with band energies (4 atoms, 32 k-points, bands at 5 k-points): 47 s on 16 vCPUs (Intel Xeon).", "Together these used 19 vCPU-minutes."]}}